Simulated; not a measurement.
{"fragment": "NO", "formula": "NO", "face": "δ-Ni₂Si(100)", "about": "Part of a network of reactions for the thermal atomic layer deposition of Ni2Si on itself. The slab was cut from the crystal at rev-vdW-DF2's lattice (a = 5.016, b = 3.715, c = 7.040 Å), and is 6.9 Å thick, with its lowest 44% of atoms held and Ni outermost. In rev-vdW-DF2 it had the lowest surface energy, by only 1 to 3%, of 57 endings of 9 low-index faces that aren't polar, each in its smallest cell, at chemical potentials midway between those of the film's equilibria with its two neighbouring solids. In rev-vdW-DF2's tests of this slab with Cl, CO and an adatom, a finer k-mesh than the energies' moved an energy of adsorption by up to 0.007 eV (0.5%), a wider cell (where the site was the same) by 0.009 eV (0.7%), and more held layers by 0.07 eV (5.0%), where the percentages are of those energies' mean size. The film is taken to be this form of the crystal, though it may grow in another, or be amorphous.", "method": "Plane-wave PAW DFT. rev-vdW-DF2 made the structures and vibrations, from starts that learned potentials proposed, and r²SCAN+rVV10, optB88-vdW and RPBE are single points on those structures. optB88-vdW is close kin to rev-vdW-DF2, so their agreement shows little, and RPBE has no dispersion, so it binds large fragments too weakly. A star marks what is adsorbed. Each fragment is alone in its cell on a clean face, where a film that grows is crowded and rough. Energies are electronic, with no zero-point energy unless they say so. The slab is Ni48Si24, with its lowest 32 atoms held, in a cell of 1.05 nm² by 22.5 Å, with a dipole correction. Its k-mesh is 2×2 shifted for structures and 3×3 for energies, which are extrapolated from a Gaussian smearing of 0.2 eV. Each energy had a search for lower electronic states. rev-vdW-DF2's also tested for a magnet, and the other methods have spin only where it found one. Free molecules and solids were relaxed in rev-vdW-DF2 too, in cells and meshes of their own, and each method has one cutoff for them and the slab. Atoms count as bonded within 1.22 times the sum of their covalent radii plus 0.1 Å, and hollows of different stacking aren't told apart. Wavenumbers are with the slab held still, so by the reduced mass the stretch of a bond to one of its atoms is too low, by up to about half where that atom is much the lighter.", "search": "The learned potential PET-MAD relaxed 40 starts, which were made by docking it at random sites. It then tried 16 changes to the lowest. Another learned potential relaxed 48 more starts. DFT relaxed 5 of the proposed structures.", "known_errors": ["Against 9 binding energies of H, O and small molecules on Ru, Rh and Ir, derived from measurements, the mean absolute error was 0.33 eV (29% of the mean size) in rev-vdW-DF2, 0.49 (43%) in r²SCAN+rVV10, 0.33 (29%) in optB88-vdW and 0.29 (25%) in RPBE. In rev-vdW-DF2, all of them were too strong. RPBE's error is mostly that of NH₃ and two alkanes, which it binds too weakly or not at all. In rev-vdW-DF2, 7 differences between them of over 0.2 eV (0.61 on average) were 25% off, and 100% had the right sign. So rev-vdW-DF2 missed our pass mark (0.2 eV and 25%, with differences under 50% off and 85% right in sign). Trends between faces are barely tested. No measured case had a halogen, a precursor or a large ligand, or was on Mo or a compound.", "A random 75 early fragments were searched again, about three times as hard and from another seed. In rev-vdW-DF2 that found a state over 0.1 eV lower (3% of a mean formation energy) in 6 of them, by at most 0.8 eV. The larger ones among them had had about 50 to 65 starts on PET-MAD, where later ones have 112."], "first_starts_that_became_something_else_on_PET-MAD": {"N* + O*": 1}, "adsorption_energy_eV": {"reaction": "NO(g) → NO*", "unpaired_electrons_in_the_gas": 1, "rev-vdW-DF2": -2.17, "r²SCAN+rVV10": -2.19, "optB88-vdW": -2.08, "RPBE": -1.77, "range": "0.42 eV, 20% of their mean size (0.11 eV without RPBE)", "signs": "agree"}, "formation_energy_eV": {"reaction": "NH3(g) + H2O(g) → NO* + 2.5 H2(g)", "rev-vdW-DF2": 2.05, "r²SCAN+rVV10": 2.27, "optB88-vdW": 2.02, "RPBE": 2.33, "range": "0.31 eV, 14% of their mean size (0.25 eV without RPBE)", "signs": "agree"}, "desorption": {"about": "Whole, by detailed balance with an ideal gas, assuming that every collision sticks with no barrier, on 15 sites a nm². It may react sooner. The adsorbate's atoms vibrate harmonically on a rigid slab, with imaginary modes and those under 50 cm⁻¹ raised to that, which understates the entropy of what is loosely bound.", "°C": [200, 300, 400], "rev-vdW-DF2_zero_point_change_on_adsorbing_eV": 0.07, "free_energy_of_adsorption_at_10_Pa_eV": {"rev-vdW-DF2": [-1.01, -0.78, -0.55], "r²SCAN+rVV10": [-1.03, -0.8, -0.57], "optB88-vdW": [-0.92, -0.69, -0.46], "RPBE": [-0.61, -0.38, -0.15]}, "log10_rate_constant_per_s": {"rev-vdW-DF2": [-6.6, -2.7, 0.0], "r²SCAN+rVV10": [-6.8, -2.9, -0.2], "optB88-vdW": [-5.6, -1.9, 0.7], "RPBE": [-2.3, 0.8, 3.0], "range": [4.5, 3.7, 3.2], "range_without_RPBE": [1.2, 1.0, 0.9]}}, "in_rev-vdW-DF2": {"bonded": "N to 1 Ni", "bonds_to_the_slab_Å": {"N1–Ni(s)": [1.67]}, "own_bonds_Å": {"N1–O2": 1.16}, "bader_charge_e": -0.23, "bader_charges_e": {"N1": 0.12, "O2": -0.35}, "work_function_eV": {"clean": 4.95, "with_it": 4.86}, "d_band_centre_of_the_bonded_atoms_when_clean_eV": -1.33, "largest_move_of_a_slab_atom_Å": 0.16, "wavenumbers_cm-1": "33 35 297 308 464 1815", "poses_and_their_eV_above_it_on_the_structures_mesh": [["N to 1 Ni", 0.0], ["N to 1 Ni; O to 1 Ni", 0.21], ["N to 2 Ni", 0.28]], "structure_Å": "N1 0.00 0.00 1.83; O2 -0.05 -0.04 2.99; Ni(s) -0.02 -0.02 0.16"}, "run_times": ["a search for a fragment's poses with the learned potential PET-MAD (74 atoms): 192 s on 16 vCPUs (AMD EPYC).", "relaxations with a learned potential, and not DFT (74 atoms): 11 s on one shared H100.", "rev-vdW-DF2 relaxation of a slab, 6 runs (72 to 74 atoms): 23 to 72 s each on 16 vCPUs (AMD EPYC).", "rev-vdW-DF2 single point on a slab, with a search for lower electronic states, 3 runs (72 to 74 atoms): 21 to 200 s each on 16 vCPUs (AMD EPYC).", "r²SCAN+rVV10 single point on a slab, with a search for lower electronic states, 2 runs (72 to 74 atoms): 89 to 226 s each on 16 vCPUs (AMD EPYC).", "optB88-vdW single point on a slab, with a search for lower electronic states, 2 runs (72 to 74 atoms): 32 to 35 s each on 16 vCPUs (AMD EPYC).", "RPBE single point on a slab, with a search for lower electronic states, 2 runs (72 to 74 atoms): 26 to 36 s each on 16 vCPUs (AMD EPYC).", "rev-vdW-DF2 force constants of an adsorbate by finite differences in the DFT code (74 atoms): 207 s on 16 vCPUs (AMD EPYC)."]}